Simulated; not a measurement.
{"formula": "La2Ni3AuSn4", "space_group": "P-4m2", "property": "plasma frequency and Fermi velocity", "method": {"name": "r²SCAN", "program": "The DFT code and BoltzTraP2 26.3.1", "known_error": "In our tests on 28 metals, its plasma frequencies missed the measured ones by 13% in the median and were mostly too high, most of all in the magnets Fe and FeSn, at 1.7 and 2.6 times the measured."}, "notes": ["BoltzTraP2 interpolated the bands from 654 irreducible k-points. The sums over the Fermi surface are at 300 K, without spin–orbit coupling. The plasma frequency is Drude's, unscreened. All electrons are taken to have one mean free path λ, which isn't calculated. Correlations that make electrons heavier are left out."], "values": {"plasma_frequency_eV": 4.44, "rms_fermi_velocity_1e5_m_per_s": 5.78, "resistivity_times_mean_free_path_1e-16_ohm_m2": 15.0, "lowest_plasma_frequency_eV": 3.93, "highest_plasma_frequency_eV": 4.67, "resistivity_times_mean_free_path_along_best_axis_1e-16_ohm_m2": 13.3, "resistivity_times_mean_free_path_along_worst_axis_1e-16_ohm_m2": 20.0}, "structure": {"cell": {"a": 4.509, "c": 10.424}, "sites": [["La", "2g", 0, 0.5, 0.2475], ["Ni", "1a", 0, 0, 0], ["Ni", "2g", 0, 0.5, 0.6193], ["Au", "1b", 0.5, 0.5, 0], ["Sn", "1c", 0.5, 0.5, 0.5], ["Sn", "1d", 0, 0, 0.5], ["Sn", "2g", 0, 0.5, 0.8598]], "relaxed_in": "r²SCAN", "starting_structure": "a calculated one from the Alexandria database"}, "ground_state": {"method": "r²SCAN", "program": "dft", "energy_above_hull_meV_per_atom": 23, "magnetic_order": "none"}, "notes_on_the_results": {"notes": ["The plasma frequency is 4.67 eV in the ab plane and 3.93 along c, with a root mean square of 4.44. On their own k-mesh, these sums have 0.48 states per eV and atom at the Fermi level.", "The resistivity times λ is 13.3 × 10⁻¹⁶ Ω m² in the ab plane and 20.0 along c, with a harmonic mean of 15.0."]}, "run_times": {"this_property": ["r²SCAN single point with band energies (10 atoms, 216 k-points, bands at 50 k-points): 31 s on 4 vCPUs (AMD EPYC).", "r²SCAN single point with band energies, 6 runs (10 atoms, 216 k-points): from 13 s (bands at 105 k-points) to 48 s (bands at 654 k-points) on 16 vCPUs (AMD EPYC), summing to 3.3 min.", "BoltzTraP2, band interpolation and Boltzmann transport, 4 runs (10 atoms): from 5 s (6 bands, 50 irreducible k-points) to 6 s (7 bands, 654 irreducible k-points) on 4 vCPUs (AMD EPYC), summing to 21 s.", "Together these used 56 vCPU-minutes."]}}